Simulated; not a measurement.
{"formula": "La2Zn3GaGe4", "space_group": "P-4m2", "property": "Bader charges", "method": {"name": "r²SCAN, with Bader's analysis of the density", "program": "our DFT code", "known_error": "In our tests on over 100 crystals, our DFT code's and VASP's mean charges of an element differed by 0.01 e in the median, and by about 0.3 e at most, in perchlorates, where our DFT code's match a calculation with all the electrons."}, "notes": ["Sites are numbered by element in the order of the structure's list, and are given only where an element's atoms differ by 0.05 e or more.", "A Bader charge is not an oxidation state: in a salt it's usually smaller, and in an alloy it also counts how the atoms share the space.", "Our own script averages the atoms' charges, and gives any maximum of the density on a bond between two like atoms of a non-metal or metalloid to those atoms.", "Electrons between the atoms, as in an electride, count as an atom's unless the density has a maximum there."], "values": {"mean_charges_e": {"La": 1.55, "Zn": 0.03, "Ga": -0.08, "Ge": -0.78}, "charges_of_unlike_sites_e": {"Ge1": -0.73, "Ge2": -0.73, "Ge3": -0.82}, "mean_basin_volumes_Å3": {"La": 23.0, "Zn": 15.8, "Ga": 18.4, "Ge": 22.7}}, "structure": {"cell": {"a": 4.58, "c": 9.668}, "sites": [["La", "2g", 0, 0.5, 0.2567], ["Zn", "1a", 0, 0, 0], ["Zn", "2g", 0, 0.5, 0.6208], ["Ga", "1b", 0.5, 0.5, 0], ["Ge", "1c", 0.5, 0.5, 0.5], ["Ge", "1d", 0, 0, 0.5], ["Ge", "2g", 0, 0.5, 0.8738]], "relaxed_in": "r²SCAN", "starting_structure": "a calculated one from the Alexandria database"}, "ground_state": {"method": "r²SCAN", "program": "our DFT code", "energy_above_hull_meV_per_atom": 74, "magnetic_order": "none"}, "repeats": [{"of": "Bader's analysis", "report": ["The program critic2 divided VASP's r²SCAN density of our DFT code's structure among the atoms by Bader's method.", "Bader charges, in e, as each element's mean: La +1.54, Zn +0.04, Ga −0.09 and Ge −0.77.", "Where an element's atoms differ, their charges by site are: Ge1 −0.73, Ge2 −0.73 and Ge3 −0.82."]}], "run_times": {"this_property": ["Our DFT code, r²SCAN single point with Bader charges (10 atoms, 432 k-points): 40 s on 4 vCPUs (AMD EPYC)."]}}